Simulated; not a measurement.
{"formula": "Rb2NpO4", "space_group": "I4/mmm", "property": "altermagnetism and spin splitting", "method": {"name": "r²SCAN+U (U = 1 eV on Np)", "program": "dft", "known_error": "Its classing of a given order agreed with a second analysis for all 137 antiferromagnets in our tests, so it is as sure as the calculated order and structure."}, "notes": ["In the calculated order, spins are opposed in all of the Np–Np pairs at 4.34 Å and in none at 6.14 Å. The real crystal's pattern can be another.", "The values leave out spin–orbit coupling.", "The remaining notes are on the crystal's structure and ground state.", "The moments on neptunium are the spins alone, without the orbital moment, which opposes the spin and is usually as large or larger. The real moments on neptunium, and their order, may be quite different, or they may vanish.", "With spin–orbit coupling a gap in r²SCAN+U is usually too narrow, so it needn't be nearer the real one than the gap without.", "r²SCAN+U can choose the wrong magnetic order, or give one to a crystal that really has none."], "values": {"is_altermagnet": false, "largest_spin_moment_within_a_sphere_μB": 0.96}, "structure": {"cell": {"a": 4.339, "c": 13.855}, "sites": [["Rb", "4e", 0, 0, 0.3479], ["Np", "2a", 0, 0, 0], ["O", "4c", 0, 0.5, 0], ["O", "4e", 0, 0, 0.1374]], "relaxed_in": "r²SCAN+U (U = 1 eV on Np)", "starting_structure": "a calculated one from the Materials Project"}, "ground_state": {"method": "r²SCAN+U", "program": "dft", "energy_above_hull_meV_per_atom": 0, "magnetic_order": "antiferromagnetic"}, "notes_on_the_results": {"notes": ["It isn't an altermagnet, since a translation takes one spin's atoms to the other's, which makes the two spins' bands the same at every k-point. None of the orders that were searched is one."]}}